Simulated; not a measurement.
{"formula": "RbLaTeCl2", "space_group": "Cmcm", "property": "band gap", "method": {"name": "HSE06, without phonons or spin–orbit coupling, but for the values that name the coupling", "program": "dft", "known_error": "In our tests on 150 semiconductors to which it gave 1 to 4 eV, HSE06 missed the measured gap by 0.3 eV on average, and was up to about 1 eV too narrow in ionic ones."}, "notes": ["The change that spin–orbit coupling makes to the gap is from HSE06 made self-consistent with it.", "In our tests on 16 gaps under 4 eV, HSE06 with the coupling was 0.2 eV narrower than measured on average, and it can be 1 eV narrower in an ionic crystal.", "Coordinates of k are in the reciprocal axes of the conventional cell."], "structure": {"cell": {"a": 4.606, "b": 17.112, "c": 9.164}, "sites": [["Rb", "4c", 0, 0.2763, 0.25], ["La", "4a", 0, 0, 0], ["Te", "4c", 0, 0.5136, 0.25], ["Cl", "8f", 0, 0.1593, 0.5295]], "relaxed_in": "r²SCAN+rVV10", "starting_structure": "a calculated one from the Alexandria database"}, "values": {"band_gap_eV": 1.88, "gap_type": "direct", "valence_top_at": "zone-boundary point k = (0, 1, 0)", "conduction_bottom_at": "zone-boundary point k = (0, 1, 0)", "least_direct_gap_eV": 1.88, "band_gap_with_spin_orbit_eV": 1.58, "least_direct_gap_with_spin_orbit_eV": 1.58}, "ground_state": {"method": "r²SCAN+rVV10", "program": "dft", "energy_above_hull_meV_per_atom": 80, "band_gap_eV": 1.59, "band_gap_with_spin_orbit_eV": 1.34, "magnetic_order": "none"}, "run_times": {"this_property": ["HSE06 single point with band energies (10 atoms, 45 k-points, bands at 5 k-points): 23 s on 16 vCPUs (Intel Xeon).", "HSE06 single point (10 atoms, 12 k-points): 10 s on 16 vCPUs (Intel Xeon).", "HSE06+SOC single point (10 atoms, 12 k-points): 50 s on 16 vCPUs (Intel Xeon).", "Together these used 22 vCPU-minutes."]}}